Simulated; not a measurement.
{"formula": "YNb0.5Ta0.5O4", "space_group": "C2/c", "property": "random alloy", "of": {"alloy": "YNb1-xTaxO4", "x": 0.5}, "method": {"name": "r²SCAN on a special quasirandom cell of 120 atoms, at 0 K and without the entropy of mixing; the gap is HSE06's without spin–orbit coupling, self-consistent on one k-point, plus what a dense mesh adds in the end members, and with degenerate band edges averaged", "program": "The DFT code, and icet 4.0 for the arrangement", "known_error": "In our tests on 35 oxides of early transition metals to which it gave over 4 eV, HSE06's gap was always wider than the measured one, mostly an edge of absorption, by 1.0 eV on average; in 15 alloys, mostly of tetrahedral semiconductors, its bowing was 0.2 eV off on average."}, "notes": ["A point with no name holds a band edge of an end member, and in the alloy may lie on a valley's slope.", "In our tests two codes' mixing energies differed by up to 1.3 meV per atom, which here would be 0.03 eV in the interaction parameter.", "The distances are means over each shared site's 4 nearest atoms.", "Our list of phases has no other structure of this formula, so none was compared.", "Coordinates of k are in the reciprocal axes of the conventional cell."], "values": {"band_gap_eV": 5.31, "band_gap_with_spin_orbit_eV": 5.3, "gap_type": "indirect", "valence_top_at": "Γ", "conduction_bottom_at": "near k = (0.11, 0.01, 0.38)", "least_direct_gap_eV": 5.57, "gaps_to_the_conduction_edge_at_other_points_eV": {"near k = (0.01, 0.11, 0.35)": 5.37, "near k = (0, 0.85, 0)": 5.38, "near k = (0.77, 0, −0.37)": 5.52, "near k = (0.21, 1, −0.29)": 5.6}, "bowing_at_this_x_eV": 0.79, "end_members_gaps_in_this_structure_eV": {"YNbO4": 5.24, "YTaO4": 5.77}, "mixing_energy_meV_per_atom": 0.3, "interaction_parameter_eV_per_shared_site": 0.007, "formation_energy_eV_per_atom": -3.511, "density_g_per_cm3": 6.53, "volume_Å3_per_atom": 12.28, "volume_above_vegards_law_percent": 0.0, "mean_nearest_neighbour_distances_Å": {"Nb–O": 1.89, "Ta–O": 1.9}}, "structure": {"cell": {"a": 7.027, "b": 10.975, "c": 5.073, "beta": 131.13}, "sites": [["Y", "4e", 0, 0.13, 0.25], [{"Nb": 0.5, "Ta": 0.5}, "4e", 0, 0.6045, 0.25], ["O", "8f", 0.1584, 0.2901, 0.6608], ["O", "8f", 0.2446, 0.4682, 0.2075]], "relaxed_in": "r²SCAN", "starting_structure": "one between the relaxed YNbO4 and YTaO4, both begun in the structure of YNbO4, which is a measured one from the Crystallography Open Database"}, "ground_state": {"method": "r²SCAN", "program": "dft", "energy_above_hull_meV_per_atom": 2}, "notes_on_the_results": {"notes": ["The structure is the supercell's average, in YNbO4's symmetry, and the atoms lie up to 0.04 Å from its sites. A learned potential took the relaxation's first steps, and DFT finished it.", "The formation energy is relative to hcp Y (ferromagnetic in r²SCAN, unlike the real metal; the moments lower it by about 40 meV per atom), bcc Ta, bcc Nb and O₂ molecules."]}, "run_times": {"this_property": ["The learned potential PET-MAD, first guess at the structure, which DFT may not use, 2 runs (12 atoms): 12 to 15 s each on 4 vCPUs (AMD EPYC).", "r²SCAN single point, 6 runs (12 atoms): from 10 s to 17 s (both of those: 75 k-points, spin-polarised) on 4 vCPUs, summing to 79 s.", "r²SCAN relaxation, 2 runs (12 atoms, 75 k-points): 10 s (6 steps) and 12 s (5 steps) on 4 vCPUs (AMD EPYC).", "r²SCAN relaxation (120 atoms, 2×2×2 k-mesh, 5 steps): 83 s on 16 vCPUs (AMD EPYC).", "r²SCAN single point with band energies, 7 runs (12 atoms): from 4 s to 10 s (both of those: 75 k-points, bands at 27 k-points) on 4 vCPUs (AMD EPYC), summing to 52 s.", "r²SCAN single point with band energies, 2 runs: 6 s (12 atoms, 75 k-points, bands at 110 k-points) and 52 s (120 atoms, 1 k-point, bands at 10 k-points) on 16 vCPUs (AMD EPYC).", "The learned potential PET-MAD, relaxations of the shaken end members, with the choice of their supercell (120 atoms): 63 s on 4 vCPUs (AMD EPYC).", "HSE06 single point with band energies, 4 runs (12 atoms, bands at 6 k-points): from 14 s (45 k-points) to 19 s (10 k-points) on 16 vCPUs (AMD EPYC), summing to 66 s.", "icet and the learned potential PET-MAD, search for a special quasirandom structure, and its relaxation to start DFT from (120 atoms): 47 s on 4 vCPUs (AMD EPYC).", "r²SCAN+SOC single point with band energies, 2 runs (12 atoms, 10 k-points, bands at 6 k-points): 12 to 13 s each on 4 vCPUs (AMD EPYC).", "HSE06 single point with unfolded bands (120 atoms, 1 k-point, bands at 6 k-points): 40 min on 16 vCPUs (AMD EPYC).", "Together these used 12 vCPU-hours.", "Its runs, timed or not, include those on its pure end members."]}}